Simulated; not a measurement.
{"formula": "C9H6BrNO", "space_group": "P2_1/c", "property": "Bader charges", "method": {"name": "r²SCAN+rVV10, with Bader's analysis of the density", "program": "our DFT code", "known_error": "In our tests on over 100 crystals, our DFT code's and VASP's mean charges of an element differed by 0.01 e in the median, and by about 0.3 e at most, in perchlorates, where our DFT code's match a calculation with all the electrons."}, "notes": ["Sites are numbered by element in the order of the structure's list, and are given only where an element's atoms differ by 0.05 e or more.", "A Bader charge is not an oxidation state: in a salt it's usually smaller, and in an alloy it also counts how the atoms share the space.", "Our own script averages the atoms' charges, and gives any maximum of the density on a bond between two like atoms of a non-metal or metalloid to those atoms.", "The remaining notes are on the crystal's structure and ground state.", "In a crystal of molecules, the gap in r²SCAN+rVV10 was typically 35 to 45% narrower than by G₀W₀ in our tests."], "values": {"mean_charges_e": {"C": 0.1, "H": 0.1, "O": -0.8, "N": -0.6, "Br": -0.07}, "charges_of_unlike_sites_e": {"C1": 0.02, "C2": -0.03, "C3": 0.44, "C4": -0.02, "C5": 0.01, "C6": 0.02, "C7": 0.02, "C8": -0.12, "C9": 0.55}, "mean_basin_volumes_Å3": {"C": 10.3, "H": 6.1, "O": 13.1, "N": 15.2, "Br": 36.9}}, "structure": {"cell": {"a": 10.287, "b": 13.04, "c": 5.845, "beta": 95.95}, "sites": [["C", "4e", 0.0372, 0.1196, 0.4104], ["C", "4e", 0.0732, 0.1505, 0.6374], ["C", "4e", 0.099, 0.6229, 0.1817], ["C", "4e", 0.134, 0.0875, 0.2753], ["C", "4e", 0.2036, 0.1519, 0.7253], ["C", "4e", 0.2124, 0.641, 0.0855], ["C", "4e", 0.2647, 0.0882, 0.362], ["C", "4e", 0.2982, 0.1213, 0.5862], ["C", "4e", 0.3101, 0.6332, 0.2723], ["H", "4e", -0.0007, 0.1742, 0.7457], ["H", "4e", 0.107, 0.0605, 0.102], ["H", "4e", 0.2316, 0.1778, 0.8994], ["H", "4e", 0.2251, 0.6549, 0.9073], ["H", "4e", 0.3386, 0.0615, 0.2568], ["H", "4e", 0.4145, 0.6418, 0.2722], ["O", "4e", 0.1269, 0.6066, 0.4102], ["N", "4e", 0.2623, 0.6127, 0.4666], ["Br", "4e", 0.4758, 0.1234, 0.7111]], "relaxed_in": "r²SCAN+rVV10", "starting_structure": "a measured one from the Crystallography Open Database"}, "ground_state": {"method": "r²SCAN+rVV10", "program": "our DFT code", "energy_above_hull_meV_per_atom": 389, "magnetic_order": "none"}, "notes_on_the_results": {"notes": ["The remaining notes are on the crystal's structure and ground state.", "Its volume ends 10% smaller and its cell's b ends 7% shorter than in the measured structure from which it began. The calculation leaves out thermal and zero-point expansion."]}, "run_times": {"this_property": ["Our DFT code, r²SCAN+rVV10 single point with Bader charges (72 atoms, 63 k-points): 79 s on 16 vCPUs (Intel Xeon)."]}}